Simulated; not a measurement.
{"material": "amorphous Hf₅₁Al₃₆Zr₁₃ oxide", "nominal_atomic_percent": {"Al": 12.77, "Hf": 18.09, "O": 64.54, "Zr": 4.61}, "how_its_cells_were_made": "The learned potential PET-MAD-S 1.6 cooled 6 melts of about 100 atoms (starting temperature 4000 to 4500 K) at 88 to 99 K/ps, with its pressure corrected to DFT's, to 45% of their starting temperature, and then to 300 K in a few ps. VASP, in r²SCAN+rVV10 without spin, then relaxed each glass's atoms and volume at 0 K. Springs kept the hot anions from pairing. So fast a quench leaves more disorder than a real glass has, and the composition may really crystallise or unmix.", "cell": "Number 3 of 6. One cell's values scatter about the glass's.", "atoms_in_the_cell": {"Al": 12, "Hf": 18, "O": 64, "Zr": 5}, "structure": {"method": "A learned potential's quench, last relaxed in r²SCAN+rVV10 by our DFT code.", "cubic_cell_side_angstrom": 10.586, "positions_angstrom": {"Al": [[6.03, 7.32, 5.29], [7.56, 2.31, 2.31], [7.54, 5.02, 6.04], [2.8, 7.67, 0.55], [10.26, 0.89, 2.2], [9.34, 3.37, 4.07], [4.29, 7.45, 8.12], [4.81, 2.13, 0.93], [7.18, 6.85, 0.88], [3.28, 3.08, 3.03], [7.9, 9.87, 1.87], [3.4, 5.74, 5.46]], "Hf": [[0.39, 0.15, 8.38], [5.57, 0.26, 4.09], [9.05, 7.11, 3.55], [2.32, 10.41, 2.6], [6.15, 9.85, 6.94], [10.39, 8.23, 0.64], [1.89, 8.7, 6.21], [4.87, 7.9, 2.69], [1.18, 6.16, 9.07], [1.38, 5.9, 2.64], [3.98, 4.03, 8.66], [10.04, 3.18, 8.35], [8.95, 10.28, 5.23], [7.35, 1.79, 9.53], [5.92, 9.33, 10.32], [1.77, 2.79, 0.35], [6.9, 5.22, 9.11], [0.16, 5.33, 5.67]], "O": [[0.4, 4.84, 7.6], [7.94, 6.04, 7.47], [3.69, 2.61, 10.2], [0.56, 3.47, 4.72], [9.38, 1.65, 4.98], [3.39, 4.47, 6.73], [9.01, 4.18, 5.73], [6.27, 0.6, 8.4], [3.86, 2.17, 7.65], [0.13, 10.07, 6.34], [4.7, 9.22, 8.59], [2.32, 9.33, 4.44], [8.76, 7.36, 1.48], [1.96, 3.96, 2.08], [9.63, 10.02, 1.46], [8.2, 9.2, 6.97], [7.21, 0.64, 2.81], [4.94, 5.85, 8.68], [1.8, 6.06, 4.69], [7.57, 3.68, 3.42], [4.72, 6.49, 4.47], [6.0, 4.19, 5.82], [10.23, 9.15, 9.32], [9.87, 6.73, 9.54], [1.81, 9.12, 1.08], [7.43, 5.21, 0.33], [4.76, 3.7, 2.01], [0.27, 7.6, 2.78], [10.0, 5.24, 3.49], [5.77, 7.8, 6.92], [9.7, 7.09, 5.53], [6.91, 7.55, 9.79], [3.11, 6.9, 2.26], [7.33, 6.24, 4.74], [2.3, 4.56, 9.6], [9.28, 1.26, 8.84], [5.86, 3.42, 9.1], [4.75, 0.44, 0.03], [3.27, 7.23, 6.62], [5.39, 2.25, 4.06], [9.33, 2.34, 2.4], [1.77, 1.03, 9.56], [7.12, 0.34, 5.5], [3.77, 4.27, 4.29], [6.16, 6.32, 2.3], [4.48, 8.18, 0.64], [0.69, 1.96, 7.26], [4.29, 9.88, 2.8], [3.47, 1.59, 2.05], [2.32, 10.01, 7.64], [8.58, 9.1, 3.67], [7.5, 10.54, 0.13], [0.49, 0.31, 3.66], [6.61, 8.68, 1.64], [2.81, 7.38, 9.32], [2.77, 1.95, 4.53], [1.15, 1.23, 1.43], [6.64, 2.33, 0.82], [4.69, 0.32, 5.94], [0.06, 3.39, 10.16], [1.22, 6.61, 0.57], [0.7, 7.38, 7.38], [5.94, 8.77, 4.37], [8.15, 3.58, 8.6]], "Zr": [[9.26, 7.64, 7.77], [5.75, 4.66, 3.5], [3.64, 0.6, 8.88], [4.37, 2.74, 5.75], [0.9, 1.6, 5.28]]}}, "density": {"method": "The volume that VASP's r²SCAN+rVV10 gave after the learned potential's quench.", "known_error": "It was 4% from the measured density (root mean square) in 45 oxide glasses and dense films.", "g_per_cm3": 7.02}, "thermal_conductivity": {"method": "Calculated by the harmonic theory of Allen and Feldman, in r²SCAN+rVV10 without spin, by our plane-wave PAW DFT code. That relaxed the cell's atoms again at its volume, to 0.003 eV/Å, and found its force constants by perturbation theory, at 500 eV and Γ. They were interpolated to 4×4×4 wavevectors, with the long-ranged forces of the Born charges. A mode's diffusivity sums its couplings to the others by the heat flux, and we gave that sum's delta function a Gaussian's standard deviation of 1.3 meV, which is four spacings of the lower half of the modes. The modes have Bose–Einstein statistics, and the structure is frozen at every temperature. Anharmonicity, the long free paths of sound waves, any electrons' heat and a film's interfaces are left out.", "known_error": "It usually reads low, and it failed its check on films. For about 55 bulk oxide glasses at room temperature, it gave a median 0.8 of the measured value, and 0.65 to 1.1 for eight in ten. About a quarter of those were measured as diffusivities, which we multiplied by our own heat capacities. For 19 oxide and nitride films the median was 0.8 too, but that range was 0.5 to 1.6, and it predicted the changes between one laboratory's films no better than assuming none. In–Zn and In–Ga–Zn oxides read 0.45 to 0.75, and no oxide of Hf or Zr could be checked. Other temperatures are nearly unchecked, and the cold values can be much lower still, as Si₃N₄'s was at 100 K.", "at_300_k_w_per_m_k": 0.849, "along_x_y_and_z_at_300_k_w_per_m_k": [0.865, 0.838, 0.844], "by_temperature_w_per_m_k": {"100 K": 0.375, "150 K": 0.543, "200 K": 0.676, "250 K": 0.776, "300 K": 0.849, "400 K": 0.943, "500 K": 0.996, "600 K": 1.03}}, "dielectric_response": {"method": "Perturbation theory in r²SCAN+rVV10 by our DFT code, on a shifted 2×2×2 mesh, with the ions' part from the harmonic modes at Γ. One soft mode can dominate that part in a cell.", "known_error": "These weren't themselves checked against measurements. In 356 oxide cells both constants were a median 2% above those of a method in VASP, whose static constant erred by about 25% against measured oxides. That one was 1.6 to 1.8 times too high for five of nine films with much La or Zr, and only 0.4 to 0.6 of the four highest measured constants, those of Nb₂O₅, SrTa₂O₆, LaLuO₃ and a bismuth borate.", "electronic_dielectric_constant": 3.93, "static_dielectric_constant": 17.7, "mean_born_charges_e": {"Al": 2.99, "Hf": 4.83, "O": -2.3, "Zr": 4.86}}, "run_times": ["r²SCAN+rVV10 relaxation, perturbation theory with a field and Allen–Feldman sums in our DFT code (99 atoms): 689 s on 16 vCPUs (AMD EPYC)."]}